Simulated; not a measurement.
{"film": "amorphous Ga₂O₃", "guest": "La", "method": "Plane-wave PAW DFT in our DFT code, at Γ, in fixed periodic cells with one added atom of the guest. Many starts were proposed by a learned potential, and r²SCAN found every structure here, with a cutoff of 330 eV, coarse grids and a held total spin. Energies are single points at those structures, with a free spin and the program's search for lower electronic states, in r²SCAN, r²SCAN+rVV10 and PBEsol at 570 eV, and in HSE06 and DD-PBE0 at 510 eV. (The cutoffs are smooth, and the program's warnings quote their upper ends, 10% higher.) Another method may prefer another site, spin or path than r²SCAN's. DD-PBE0 is PBE0 with 1/ε∞ of exact exchange, here 0.29. A full shell with a wide gap was tested for a magnetic state only in r²SCAN. There is no spin–orbit coupling, and no thermal or zero-point term. A cell's highest filled and lowest empty Kohn–Sham levels are given where they lie at the guest, shifted for its images, which can put them outside the gap.", "cells": "The film is modelled by 6 periodic cells, with no surface, which were chosen from 8 for a low energy and a wide gap. First the learned potential PET-MAD-S 1.6 quenched them from the melt at a median rate of about 50 K/ps, with springs to keep hot anions from pairing. r²SCAN, in an earlier build of our DFT code, then aged each by keeping whichever of over 100 local disturbances lowered it, and r²SCAN+rVV10 relaxed it to zero stress. This record uses 2 of them.", "check_against_measurements": "We found no measured energy of solution or charge level to check these against. Ten ions' bonds in silica, two silicate glasses and As₂Se₃ were a mean of 3.7% from those in X-ray absorption, and mostly too long, which missed our mark of 3%. The measured ions have compensating charges nearby, which these lack, and six are in a glass of another composition.", "known_errors": "Cells scatter by a median 0.14 eV, and in 10 trials another seed's first search moved the stablest energy by a mean of 0.15 eV (each about 6% of a typical one), and at worst by 0.65 eV. In cells four times as large, 9 energies at charge +1 moved by a mean of 0.02 eV (about 1%), 16 at +2 by 0.10 eV (2%), and 10 at higher charges by 0.25 eV (5%), and at worst by 0.53 eV. About a tenth of charged sites have a potential that is centred away from the guest, and can be further off. VASP's r²SCAN, at the same structures, differed from 21 energies of solution by a mean of 0.04 eV (1.5%). A search twice as hard found a site over 0.1 eV lower for 16 of 81 charges, and ended that much higher for 3. Real films have rarer and deeper sites, and other defects, than a few small cells do, and their density may differ.", "film_alone": {"atoms_in_a_cell": {"Ga": 42, "O": 63}, "density_g_per_cm3": 5.33, "r²SCAN_permittivity_at_Γ_as_a_median_of_three_cells": {"static": 11.27, "optical": 3.47}, "gap_at_Γ_eV": {"r²SCAN": 2.6, "r²SCAN+rVV10": 2.55, "PBEsol": 1.95, "HSE06": 3.78, "DD-PBE0": 4.93}}, "definitions": "An energy of solution is that of moving one atom from its own crystal (fcc La, relaxed in each semilocal method on a dense mesh), or from the vacuum, to the lowest site found in a cell. Any electrons go to or from the middle of that method's gap. A real contact sets another Fermi level, and each eV higher adds the charge × 1 eV, so a negative energy needn't mean that the metal dissolves. A charge is the whole cell's, and needn't be the guest's oxidation state. Its images are corrected by Kumagai and Oba's scheme. Charges from 0 to +3 were tried. A learned potential relaxed over 100 starts in a cell, in its voids and its bonds, and at each charge r²SCAN relaxed the lowest few and some others. In cell 1 r²SCAN also started from low sites found there for In, Au and Rh. In cell 2 r²SCAN also started from low sites found there for In, Ru and Au. The guest replaces no atom, so a slow reaction with the film could end lower. A charge has values only if r²SCAN leaves no loose electron, hole or spin in the film in at least half of the cells, though the film's own bonds may take up or give a pair of electrons. A level under 0 or over the gap lies in a band. Two of the film's atoms count as bonded up to 0.33 Å over their covalent radii's sum, unless both are Si, Ge, B or P and they share two or more N, O or C neighbours. A bond is listed as broken or made only if their distance also changes by over 0.5 Å, and a metal's contacts with metals, Si or Ge aren't listed.", "stablest_charge_at_mid-gap": {"r²SCAN": "+3", "r²SCAN+rVV10": "+3", "PBEsol": "+3", "HSE06": "+3", "DD-PBE0": "+3"}, "its_mean_energy_of_solution_eV": {"from_its_crystal": {"r²SCAN": -7.91, "r²SCAN+rVV10": -8.27, "PBEsol": -7.72}, "from_the_free_atom": {"r²SCAN": -11.84, "r²SCAN+rVV10": -12.48, "PBEsol": -12.46, "HSE06": -12.27, "DD-PBE0": -12.61}}, "references'_moments_μB": {"the_free_atom": {"r²SCAN": 3.0, "r²SCAN+rVV10": 3.0, "PBEsol": 1.0, "HSE06": 1.0, "DD-PBE0": 1.0}}, "methods_agree_on": {"the_sign_from_its_crystal": true, "the_sign_from_the_free_atom": true}, "by_charge": {"+3": {"mean_from_its_crystal_eV": {"r²SCAN": -7.91, "r²SCAN+rVV10": -8.27, "PBEsol": -7.72}, "mean_from_the_free_atom_eV": {"r²SCAN": -11.84, "r²SCAN+rVV10": -12.48, "PBEsol": -12.46, "HSE06": -12.27, "DD-PBE0": -12.61}, "r²SCAN_lowest_sites": {"cell 1": {"from_its_crystal_eV": -8.06, "charge_correction_in_that_eV": 1.4, "film's_bonds_changed": {"broken": {"Ga–O": 5}, "made": {"Ga–O": 3}}, "neighbours_Å": "O 2.30, O 2.37, O 2.40, O 2.52, O 2.54, O 2.94, O 3.12, O 3.24", "guest's_Bader_charge_e": 2.22, "cell's_moment_μB": 0, "atoms_within_3.6_Å_of_the_guest_xyz": "O -0.52 -1.72 -1.43; O -0.85 -1.83 1.25; O -2.05 0.81 0.96; O 2.46 -0.51 -0.26; O -1.58 1.07 -1.67; O 1.69 -0.72 2.30; O 1.52 0.21 -2.72; Ga -2.21 2.31 -0.43; O -0.02 1.99 2.56; Ga -0.53 -3.22 -0.07; Ga 0.55 -1.48 -2.87; O 1.32 -3.00 0.48; Ga 1.50 1.06 2.93"}, "cell 2": {"from_its_crystal_eV": -7.76, "charge_correction_in_that_eV": 1.53, "film's_bonds_changed": {"broken": {"Ga–O": 26}, "made": {"Ga–O": 28}}, "neighbours_Å": "O 2.33, O 2.38, O 2.45, O 2.55, O 2.63, O 2.64, O 3.03", "guest's_Bader_charge_e": 2.24, "cell's_moment_μB": 0, "atoms_within_3.6_Å_of_the_guest_xyz": "O 0.48 2.16 -0.75; O -2.18 0.67 -0.69; O -0.64 -2.17 -0.95; O 1.86 -0.80 -1.55; O -1.55 0.01 2.13; O 0.86 -0.87 2.34; O -0.87 -0.05 -2.90; Ga 1.13 -2.48 -1.69; Ga -1.90 1.40 -2.34; Ga 2.12 -2.16 1.62; O 1.62 -3.05 0.17; O -0.34 2.79 2.03; Ga -1.85 1.80 2.37; O -2.94 -1.83 0.60; Ga -0.22 3.54 0.30; Ga -1.53 -1.86 -2.63"}}}}, "charges_with_no_value": {"0": "In r²SCAN an electron lies in the film, away from the guest, in most or all of the cells.", "+1": "In r²SCAN an electron lies in the film, away from the guest, in most or all of the cells.", "+2": "In r²SCAN an electron lies in the film, away from the guest, in most or all of the cells."}, "run_times": ["the guest's starting places, by geometry alone, 2 runs: 11 to 24 s each on 4 vCPUs (Intel Xeon).", "relaxations with a learned potential, and not DFT, 16 runs (106 atoms): 6 to 24 s each on one shared H100.", "relaxations at each charge, in r²SCAN at the searches' cutoff, in our DFT code, 2 runs (106 atoms): 793 to 1,657 s each on 16 vCPUs (AMD EPYC, Intel Xeon).", "relaxations at each charge, in r²SCAN at the searches' cutoff, in our DFT code, 6 runs (106 atoms): 41 to 1,046 s each on 4 vCPUs (AMD EPYC, AMD EPYC 9755, Intel Xeon).", "relaxations of the film with the guest taken out, in r²SCAN at the searches' cutoff, in our DFT code, 5 runs (105 atoms): 149 to 408 s each on 4 vCPUs (AMD EPYC, AMD EPYC 9755).", "single points in r²SCAN, with the search for lower states, in our DFT code, 5 runs (105 atoms): 50 to 127 s each on 8 vCPUs (AMD EPYC 9755).", "single points in r²SCAN, then r²SCAN+rVV10, then PBEsol, with the search for lower states, in our DFT code, 6 runs (105 to 106 atoms): 54 to 228 s each on 8 vCPUs (AMD EPYC, AMD EPYC 9755, Intel Xeon).", "single points in HSE06, then DD-PBE0, with the search for lower states, in our DFT code, 2 runs (105 atoms): 13 s each on one H200.", "single points in HSE06, then DD-PBE0, with the search for lower states, in our DFT code, 4 runs (106 atoms): 14 to 27 s each on one H100.", "the free atom in r²SCAN, in our DFT code (1 atoms): 119 s on 8 vCPUs (AMD EPYC).", "the free atom in r²SCAN+rVV10, in our DFT code (1 atoms): 150 s on 8 vCPUs (AMD EPYC).", "the free atom in PBEsol, in our DFT code (1 atoms): 238 s on 8 vCPUs (AMD EPYC).", "the free atom in HSE06, in our DFT code (1 atoms): 66 s on 8 vCPUs (AMD EPYC).", "the free atom in DD-PBE0, in our DFT code (1 atoms): 399 s on 8 vCPUs (Intel Xeon).", "the guest's own crystal, relaxed in r²SCAN, in our DFT code (1 atoms): 37 s on 8 vCPUs (AMD EPYC).", "the guest's own crystal, relaxed in r²SCAN+rVV10, in our DFT code (1 atoms): 22 s on 8 vCPUs (AMD EPYC).", "the guest's own crystal, relaxed in PBEsol, in our DFT code (1 atoms): 11 s on 8 vCPUs (AMD EPYC)."]}